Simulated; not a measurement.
{"formula": "Ba4SnTe5", "space_group": "I4", "property": "relaxed structure and formation energy", "method": {"name": "r²SCAN+rVV10", "program": "dft", "known_error": "On compounds with a large volume per atom in our tests, it missed measured formation enthalpies by 0.06 eV per atom and volumes by 1.7% on average. Its competing phases and elements may have used any of our builds. Put on one zero, their energies agreed within 0.13 meV per atom in nine of ten, but about one magnetic run in fifty ended in another state."}, "notes": ["A learned potential took the relaxation's first steps, and DFT finished it. No distortion of lower symmetry was looked for, except any that an order of spins or orbitals brings, so the crystal may be unstable against one.", "The values with spin–orbit coupling rest on a further run, with no atom moved. All the others leave it out.", "The hull is built from a list of measured and predicted phases of these elements, in the same method. Most of those were relaxed by a learned potential and then loosely by DFT, which in a few left the potential's cell as it was.", "A label such as Te1 counts that element's sites, in the structure's order.", "The formation energy is relative to bcc Ba, grey Sn and trigonal Te.", "Our list of phases has no other structure of this formula, so none was compared.", "The gap in r²SCAN+rVV10 is typically 20 to 30% too narrow, by our tests.", "With spin–orbit coupling a gap in r²SCAN+rVV10 is usually too narrow, so it needn't be nearer the real one than the gap without."], "structure": {"cell": {"a": 10.909, "c": 6.965}, "sites": [["Ba", "8c", 0.098, 0.2999, 0], ["Sn", "2a", 0, 0, 0.471], ["Te", "2a", 0, 0, 0.0463], ["Te", "8c", 0.0964, 0.2888, 0.4989]], "relaxed_in": "r²SCAN+rVV10", "before_relaxation": {"source": "a calculated one from the Alexandria database", "space_group": "I4", "cell": {"a": 11.024, "c": 7.046}, "sites": [["Ba", "8c", 0.0985, 0.2999, 0], ["Sn", "2a", 0, 0, 0.4665], ["Te", "2a", 0, 0, 0.0426], ["Te", "8c", 0.0964, 0.2888, 0.4986]]}}, "values": {"formation_energy_eV_per_atom": -1.713, "energy_above_hull_meV_per_atom": 34, "cohesive_energy_eV_per_atom": 4.2, "band_gap_eV": 1.95, "gap_is_direct": false, "least_direct_gap_eV": 2.1, "density_g_per_cm3": 5.23, "volume_Å3_per_atom": 41.45, "magnetic_order": "none", "formation_energy_with_spin_orbit_eV_per_atom": -1.706, "band_gap_with_spin_orbit_eV": 1.77, "least_direct_gap_with_spin_orbit_eV": 2.0, "dimensions_of_bonding": 3, "is_polar": true, "nearest_neighbours_Å": {"Sn–Te": 2.96, "Ba–Te": 3.46}, "neighbours": {"Ba": "6 Te at 3.46 to 3.56 Å [BaTe₆ octahedron, angles 83 to 93°]", "Sn": "5 Te (1 at 2.96 and 4 at 3.33 Å) [SnTe₅ square pyramid]", "Te1": "1 Sn at 2.96 Å and 4 Ba at 3.46 Å", "Te2": "1 Sn at 3.33 Å and 5 Ba at 3.46 to 3.56 Å"}, "lowest_mixture_of_other_formulas": [{"formula": "BaTe", "space_group": "Fm-3m", "share_of_atoms": 0.8, "formation_energy_eV_per_atom": -2.114, "structure_is_from": "the Materials Project"}, {"formula": "SnTe", "space_group": "Fm-3m", "share_of_atoms": 0.2, "formation_energy_eV_per_atom": -0.283, "structure_is_from": "the Materials Project"}], "energy_above_that_mixture_meV_per_atom": 34}, "notes_on_the_results": {"notes": ["Through its 6 Te, Ba shares edges with 9 Ba and 2 Sn, and corners with 5 Ba (Ba–Te–Ba 169 to 176°) and 2 Sn. Through its 5 Te, Sn shares edges with 8 Ba, and corners with 8 Ba.", "The relaxed crystal is itself among the listed phases, one from Alexandria.", "No moments survive from a start with parallel spins.", "The band gap is indirect, from a point near k = (0.3, 0.14, 0) to the zone-boundary point k = (1, 0, 0). The least direct gap lies at the zone-boundary point k = (0.5, 0.5, 0). Here k is in the reciprocal axes of the conventional cell."]}, "run_times": {"relaxation_and_ground_state": ["The learned potential PET-MAD, first guess at the structure, which DFT may not use (10 atoms): 15 s on 4 vCPUs (AMD EPYC).", "r²SCAN+rVV10 single point, 2 runs (10 atoms): 13 s (3×3×3 k-mesh) and 19 s (32 k-points, spin-polarised) on 4 vCPUs (AMD EPYC).", "r²SCAN+rVV10 relaxation (10 atoms, 32 k-points, 5 steps): 23 s on 4 vCPUs (AMD EPYC).", "r²SCAN+rVV10 relaxation (10 atoms, 96 k-points, 4 steps): 15 s on 16 vCPUs (AMD EPYC).", "r²SCAN+rVV10 single point with band energies, 2 runs (10 atoms, 32 k-points): 7 s (bands at 37 k-points) and 16 s (bands at 60 k-points) on 16 vCPUs (AMD EPYC).", "r²SCAN+rVV10 single point with band energies (10 atoms, 32 k-points, bands at 10 k-points): 15 s on 4 vCPUs (AMD EPYC).", "r²SCAN+rVV10+SOC single point with band energies, 2 runs (10 atoms, 3×3×3 k-mesh): 17 s (with a search for the band edges over many further k-points) and 21 s (bands at 9 k-points) on 16 vCPUs (AMD EPYC).", "Together these used 26 vCPU-minutes."]}}